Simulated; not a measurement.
{"formula": "LaCu2O4", "space_group": "C2/c", "property": "infrared spectrum", "method": {"name": "r²SCAN, from the harmonic vibrations at Γ and the Born charges, with those charges from Berry phases, and with the electronic permittivity in HSE06", "program": "dft", "known_error": "In our tests of r²SCAN on 200 measured infrared and Raman lines of 41 crystals, half of the frequencies were within 1.6% and nine in ten within 7%, soft ones worst, but no intensity was compared with a measurement; none of those tests was on a magnet."}, "notes": ["In our tests HSE06's electronic permittivity was 5% below the measured one in MnO, and 7 to 25% below PBEsol+U's in four oxides.", "By symmetry, the optical modes are 7Ag + 8Bg, seen in Raman spectra alone; and 12Au + 12Bu, seen in infrared spectra alone.", "Only a few kinds of bond are examined in naming a mode's motion, so it may also stretch others.", "The lines are at their harmonic, transverse frequencies. Stability away from Γ wasn't calculated. Intensities are areas, averaged over directions and for a mole of the formula as it's written. A relative one has the largest as 100, and is null where symmetry forbids the line. Brackets give the direction of the field that is absorbed. Only the main shares of the kinetic energy are given.", "The remaining notes are on the crystal's structure and ground state.", "r²SCAN can choose the wrong magnetic order, or give one to a crystal that really has none."], "caution": "Some of these results are doubtful; see the notes after them.", "values": {"infrared_active_lines": 24, "strongest_line_cm-1": 565, "its_intensity_km_per_mol": 749, "total_intensity_km_per_mol": 3957, "highest_polar_longitudinal_frequency_cm-1": 661, "lines": [{"frequency_cm-1": 133, "symmetry": "Au (∥ b)", "relative_intensity": 8, "raman_active": false, "kinetic_energy": "Cu 61%, La 30%"}, {"frequency_cm-1": 140, "symmetry": "Bu (⊥ b)", "relative_intensity": 8, "raman_active": false, "kinetic_energy": "Cu 55%, La 42%"}, {"frequency_cm-1": 146, "symmetry": "Bg", "relative_intensity": null, "raman_active": true, "kinetic_energy": "La 98%"}, {"frequency_cm-1": 148, "symmetry": "Bu (⊥ b)", "relative_intensity": 17, "raman_active": false, "kinetic_energy": "La 51%, Cu 41%"}, {"frequency_cm-1": 151, "symmetry": "Bg", "relative_intensity": null, "raman_active": true, "kinetic_energy": "La 99%"}, {"frequency_cm-1": 162, "symmetry": "Au (∥ b)", "relative_intensity": 0, "raman_active": false, "kinetic_energy": "Cu 87%"}, {"frequency_cm-1": 166, "symmetry": "Ag", "relative_intensity": null, "raman_active": true, "kinetic_energy": "La 99%"}, {"frequency_cm-1": 173, "symmetry": "Au (∥ b)", "relative_intensity": 7, "raman_active": false, "kinetic_energy": "Cu 73%, O 16%"}, {"frequency_cm-1": 175, "symmetry": "Bu (⊥ b)", "relative_intensity": 9, "raman_active": false, "kinetic_energy": "Cu 82%"}, {"frequency_cm-1": 187, "symmetry": "Au (∥ b)", "relative_intensity": 0, "raman_active": false, "kinetic_energy": "Cu 67%, O 33%"}, {"frequency_cm-1": 190, "symmetry": "Au (∥ b)", "relative_intensity": 4, "raman_active": false, "kinetic_energy": "Cu 73%, O 17%"}, {"frequency_cm-1": 192, "symmetry": "Bu (⊥ b)", "relative_intensity": 2, "raman_active": false, "kinetic_energy": "Cu 87%"}, {"frequency_cm-1": 248, "symmetry": "Bu (⊥ b)", "relative_intensity": 37, "raman_active": false, "kinetic_energy": "Cu 66%, O 23%"}, {"frequency_cm-1": 249, "symmetry": "Ag", "relative_intensity": null, "raman_active": true, "kinetic_energy": "O 100%"}, {"frequency_cm-1": 265, "symmetry": "Bu (⊥ b)", "relative_intensity": 6, "raman_active": false, "kinetic_energy": "Cu 73%, O 21%"}, {"frequency_cm-1": 278, "symmetry": "Bg", "relative_intensity": null, "raman_active": true, "kinetic_energy": "O 99%"}, {"frequency_cm-1": 288, "symmetry": "Bg", "relative_intensity": null, "raman_active": true, "kinetic_energy": "O 99%"}, {"frequency_cm-1": 295, "symmetry": "Ag", "relative_intensity": null, "raman_active": true, "kinetic_energy": "O 100%"}, {"frequency_cm-1": 310, "symmetry": "Au (∥ b)", "relative_intensity": 35, "raman_active": false, "kinetic_energy": "Cu 90%"}, {"frequency_cm-1": 328, "symmetry": "Bu (⊥ b)", "relative_intensity": 39, "raman_active": false, "kinetic_energy": "O 92%"}, {"frequency_cm-1": 354, "symmetry": "Bu (⊥ b)", "relative_intensity": 7, "raman_active": false, "kinetic_energy": "O 90%"}, {"frequency_cm-1": 362, "symmetry": "Bg", "relative_intensity": null, "raman_active": true, "kinetic_energy": "O 100%", "motion": "stretches Cu–O"}, {"frequency_cm-1": 384, "symmetry": "Au (∥ b)", "relative_intensity": 14, "raman_active": false, "kinetic_energy": "O 83%, Cu 17%"}, {"frequency_cm-1": 392, "symmetry": "Ag", "relative_intensity": null, "raman_active": true, "kinetic_energy": "O 100%", "motion": "stretches Cu–O"}, {"frequency_cm-1": 419, "symmetry": "Au (∥ b)", "relative_intensity": 0, "raman_active": false, "kinetic_energy": "O 90%"}, {"frequency_cm-1": 440, "symmetry": "Bg", "relative_intensity": null, "raman_active": true, "kinetic_energy": "O 100%"}, {"frequency_cm-1": 446, "symmetry": "Bu (⊥ b)", "relative_intensity": 48, "raman_active": false, "kinetic_energy": "O 71%, Cu 29%", "motion": "stretches Cu–O"}, {"frequency_cm-1": 473, "symmetry": "Au (∥ b)", "relative_intensity": 26, "raman_active": false, "kinetic_energy": "O 80%, Cu 20%", "motion": "stretches Cu–O"}, {"frequency_cm-1": 477, "symmetry": "Ag", "relative_intensity": null, "raman_active": true, "kinetic_energy": "O 100%", "motion": "stretches Cu–O"}, {"frequency_cm-1": 485, "symmetry": "Bu (⊥ b)", "relative_intensity": 55, "raman_active": false, "kinetic_energy": "O 74%, Cu 26%", "motion": "stretches Cu–O"}, {"frequency_cm-1": 497, "symmetry": "Au (∥ b)", "relative_intensity": 10, "raman_active": false, "kinetic_energy": "O 73%, Cu 27%", "motion": "stretches Cu–O"}, {"frequency_cm-1": 510, "symmetry": "Bg", "relative_intensity": null, "raman_active": true, "kinetic_energy": "O 100%", "motion": "stretches Cu–O"}, {"frequency_cm-1": 511, "symmetry": "Ag", "relative_intensity": null, "raman_active": true, "kinetic_energy": "O 100%", "motion": "stretches Cu–O"}, {"frequency_cm-1": 529, "symmetry": "Bg", "relative_intensity": null, "raman_active": true, "kinetic_energy": "O 100%", "motion": "stretches Cu–O"}, {"frequency_cm-1": 565, "symmetry": "Bu (⊥ b)", "relative_intensity": 100, "raman_active": false, "kinetic_energy": "O 76%, Cu 24%", "motion": "stretches Cu–O"}, {"frequency_cm-1": 567, "symmetry": "Ag", "relative_intensity": null, "raman_active": true, "kinetic_energy": "O 100%", "motion": "stretches Cu–O"}, {"frequency_cm-1": 580, "symmetry": "Au (∥ b)", "relative_intensity": 93, "raman_active": false, "kinetic_energy": "O 76%, Cu 24%", "motion": "stretches Cu–O"}, {"frequency_cm-1": 597, "symmetry": "Bu (⊥ b)", "relative_intensity": 3, "raman_active": false, "kinetic_energy": "O 78%, Cu 22%", "motion": "stretches Cu–O"}, {"frequency_cm-1": 620, "symmetry": "Au (∥ b)", "relative_intensity": 1, "raman_active": false, "kinetic_energy": "O 86%", "motion": "stretches Cu–O"}]}, "structure": {"cell": {"a": 8.201, "b": 9.746, "c": 5.843, "beta": 133.87}, "sites": [["La", "4e", 0, 0.3754, 0.25], ["Cu", "4a", 0, 0, 0], ["Cu", "4c", 0.25, 0.25, 0], ["O", "8f", 0.1504, 0.1757, 0.1761], ["O", "8f", 0.2261, 0.4221, 0.1117]], "relaxed_in": "r²SCAN", "starting_structure": "a calculated one from the Materials Project"}, "ground_state": {"method": "r²SCAN", "program": "dft", "energy_above_hull_meV_per_atom": 0, "magnetic_order": "antiferromagnetic", "kind_of_order_is_decided_in_this_method": false}, "notes_on_the_results": {"notes": ["The second strongest line, at 580 cm⁻¹, is 93% as strong as the strongest, so a small error could make them change places.", "The Born charges, as means over directions and each element's atoms, are 4.40 for La, 1.67 for Cu and −1.93 for O. A line's dipole needn't follow from the mean Born charges, since their principal values run from 0.10 to 3.00 for Cu and from −2.93 to −1.29 for O.", "The remaining notes are on the crystal's structure and ground state.", "The magnetic order is undecided, since the lowest states are too close to rank with confidence.", "Without a U, the gap in r²SCAN of a compound with moments on an open d shell can be several times too narrow."]}, "run_times": {"this_property": ["r²SCAN finite-difference Γ-point phonons with their ground state (14 atoms, 252 k-points, spin-polarised): 38 min on 16 vCPUs (AMD EPYC).", "r²SCAN single point with Berry-phase polarisation, 22 runs (14 atoms, 7×7×7 k-mesh, spin-polarised): 2.9 to 4.5 min each on 16 vCPUs (AMD EPYC), summing to 81 min.", "HSE06 single point (14 atoms, 60 k-points, spin-polarised): 47 s on 16 vCPUs (AMD EPYC).", "HSE06 DFPT permittivity and Born charges with their ground state (14 atoms, 60 k-points, spin-polarised): 36 min on 32 vCPUs (AMD EPYC).", "Together these used 51 vCPU-hours."]}}